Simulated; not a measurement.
{"formula": "Ni2F5", "space_group": "C2/m", "property": "band gap", "method": {"name": "HSE06, without phonons or spin–orbit coupling", "program": "dft", "known_error": "In our tests on 44 magnetic insulators of 3d metals, HSE06 missed the measured gap, mostly an edge of absorption, by 0.7 eV on average, and was usually too wide."}, "notes": ["The least direct gap is taken within one spin.", "HSE06's band edges were sought on its k-mesh, at points where the ground state's bands lie at or near their edges, and where its own levels pointed to a narrower gap. So a place that symmetry doesn't fix is usually taken from those bands, and is only rough.", "HSE06 can hold up moments and open a false gap in a compound that is really a metal, as many with one d electron or a mixed valence are.", "Coordinates of k are in the reciprocal axes of the conventional cell.", "The remaining notes are on the crystal's structure and ground state.", "r²SCAN+U can choose the wrong magnetic order, or give one to a crystal that really has none."], "caution": "The crystal's structure or ground state is in some doubt; see the notes after the results.", "structure": {"cell": {"a": 9.138, "b": 3.576, "c": 6.198, "beta": 128.13}, "sites": [["Ni", "2a", 0, 0, 0], ["Ni", "2d", 0, 0.5, 0.5], ["F", "2b", 0, 0.5, 0], ["F", "4i", 0.0449, 0, 0.3536], ["F", "4i", 0.2492, 0, 0.1755]], "relaxed_in": "r²SCAN+U (U = 2.4 eV on Ni)", "starting_structure": "a calculated one from the Open Quantum Materials Database"}, "values": {"band_gap_eV": 1.27, "gap_type": "indirect", "valence_top_at": "zone-boundary point k = (0.5, 0.5, −0.5)", "conduction_bottom_at": "near k = (0.79, 0, −0.02)", "least_direct_gap_eV": 2.22, "least_direct_gap_at": "near k = (0.68, 0, −0.03)", "sizes_of_the_largest_moments_within_atomic_spheres_μB": {"Ni": 1.72, "F": 0.11}}, "ground_state": {"method": "r²SCAN+U", "program": "dft", "energy_above_hull_meV_per_atom": 99, "band_gap_eV": 0.0, "magnetic_order": "ferromagnetic", "kind_of_order_is_decided_in_this_method": false}, "notes_on_the_results": {"notes": ["Both edges belong to the majority spin.", "The structure was relaxed as a metal's, since r²SCAN+U leaves it no gap.", "The remaining notes are on the crystal's structure and ground state.", "The crystal's relaxation began in space group P-1 with 7 atoms in the primitive cell, and ended within 0.03 Å of the higher symmetry of space group C2/m.", "The magnetic order is undecided, since the lowest states are too close to rank with confidence.", "The crystal comes out as a metal with its U, which suits insulators: a U favours moments, and an order of charges or orbitals that would open a gap can be missed."]}, "run_times": {"this_property": ["HSE06 single point with band energies, 4 runs (7 atoms, 240 k-points, spin-polarised): from 55 s (bands at 14 k-points) to 57 s (bands at 6 k-points) on 16 vCPUs (AMD EPYC), summing to 3.7 min."]}}